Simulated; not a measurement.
{"formula": "LaCu3Fe4O12", "space_group": "Im-3", "property": "surface energy and band edges", "of": {"face": "(2 1 1)", "terminations": ["LaFeO2 (out of LaCuFe2O2), with O at 0.44 Å and O at 1.07 Å beneath it as cut", "O, with CuFe (out of LaCuFe2O2) at 0.63 Å and O at 1.07 Å beneath it as cut"]}, "method": {"name": "r²SCAN+U (U = 2.5 eV on Fe) on a slab", "program": "dft"}, "notes": ["The cut isn't flat, but goes round some atoms.", "The cut breaks 11.8 Fe–O (2.01 Å), 8.9 La–O (2.64 Å) and 3.0 Cu–O (1.86 Å) bonds per nm², for the two new faces together.", "The slab's two sides differ, so its energy and stress are their means, and any pair of numbers is in the order of the terminations.", "With a U, the d or f electrons at a face may have several states, and no other was sought.", "The slab is bare and stoichiometric. A learned potential (PET-OMat) chose its cut and starting positions, from which r²SCAN+U relaxed it, with its middle held.", "The remaining notes are on the crystal's structure and ground state.", "The measured crystal that matches it was made under high pressure, and may be only metastable at normal pressure.", "In our tests on oxides, the gap in r²SCAN with a U missed measured ones by 0.5 eV on average, and was about as often too wide as too narrow.", "r²SCAN+U can choose the wrong magnetic order, or give one to a crystal that really has none."], "caution": "Some of these results are doubtful; see the notes after them.", "values": {"mean_surface_energy_J_per_m2": null, "ionisation_energy_eV": null, "electron_affinity_eV": null}, "structure": {"cell": {"a": 7.425}, "sites": [["La", "2a", 0, 0, 0], ["Cu", "6b", 0, 0.5, 0.5], ["Fe", "8c", 0.25, 0.25, 0.25], ["O", "24g", 0, 0.1673, 0.313]], "relaxed_in": "r²SCAN+U (U = 2.5 eV on Fe)", "starting_structure": "a measured one from the Crystallography Open Database", "slab": {"atoms": 240, "thickness_A": 18.2, "surface_cell": {"a": 10.5, "b": 12.86, "gamma": 90.0}}}, "ground_state": {"method": "r²SCAN+U", "program": "dft", "energy_above_hull_meV_per_atom": 0, "magnetic_order": "antiferromagnetic"}, "notes_on_the_results": {"notes": ["The slab, or the cell that it's set against, may not have kept the crystal's state of spins and orbitals, since the slab has under a quarter of that cell's gap. So its figures are unreliable, and none is given as a value."], "on_the_method": {"known_error": "None applies, since it gives no value."}}, "run_times": {"this_property": ["The learned potential PET-OMat, first guess at the structure, which DFT may not use (40 atoms): 10 s on 4 vCPUs (AMD EPYC).", "The learned potential PET-OMat, screening and relaxations of candidate slabs, 5 runs: from 10 s (at most 96 atoms) to 4.6 min (at most 96 atoms, 1 face) on 16 vCPUs (AMD EPYC), summing to 15 min.", "r²SCAN+U single point, 15 runs (spin-polarised): from 38 s (40 atoms, 80 k-points) to 29 min (120 atoms, 64 k-points, cell with vacuum) on 16 vCPUs, summing to 1.7 h.", "r²SCAN+U single point, 3 runs (40 atoms, spin-polarised): from 61 s (36 k-points) to 85 s (32 k-points) on 4 vCPUs (AMD EPYC), summing to 3.5 min.", "r²SCAN+U single point, 4 runs (30 k-points, spin-polarised, cell with vacuum): from 17 min (160 atoms) to 74 min (240 atoms) on 32 vCPUs, summing to 2.6 h.", "r²SCAN+U relaxation in a fixed cell, 7 runs (spin-polarised, cell with vacuum): from 2.1 min (80 atoms, 9 k-points, 7 steps) to 24 min (160 atoms, 4 k-points, 15 steps) on 16 vCPUs (AMD EPYC), summing to 61 min.", "r²SCAN+U relaxation in a fixed cell, 4 runs (12 k-points, spin-polarised, cell with vacuum): from 8.0 min (160 atoms, 7 steps) to 38 min (240 atoms, 8 steps) on 32 vCPUs, summing to 1.7 h.", "r²SCAN+U single point with band energies, 2 runs (120 atoms, spin-polarised, cell with vacuum): 9.4 min (16 k-points, bands at 20 k-points) and 16 min (48 k-points, bands at 14 k-points) on 16 vCPUs (AMD EPYC).", "r²SCAN+U single point with band energies (40 atoms, 3×3×3 k-mesh, bands at 1 k-point, spin-polarised): 30 s on 4 vCPUs (AMD EPYC).", "r²SCAN+U single point with band energies, 2 runs (240 atoms, 30 k-points, bands at 14 k-points, spin-polarised, cell with vacuum): 52 to 69 min each on 32 vCPUs (Intel Xeon).", "HSE06 single point with band energies (40 atoms, 3×3×3 k-mesh, bands at 2 k-points, spin-polarised): 44 s on 32 vCPUs (AMD EPYC).", "HSE06 single point, 2 runs (80 atoms, spin-polarised, cell with vacuum): 16 min (6 k-points) and 20 min (9 k-points) on 16 vCPUs (AMD EPYC).", "Together these used 266 vCPU-hours.", "These runs were for 5 cuts of its faces together."]}}